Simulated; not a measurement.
{"formula": "Sr2NiCuGa2", "space_group": "Ibam", "property": "electric field gradients and quadrupole couplings", "method": {"name": "r²SCAN", "program": "our DFT code", "known_error": "In our tests on 74 crystals, 83 quadrupole couplings of various elements lay typically 10% from the measured ones, and within 25% four times in five, though small ones can be far off."}, "notes": ["The gradients are for atoms at rest. Vzz is the tensor's principal value of largest size. A coupling is the size of eQVzz/h, for the isotope's tabulated quadrupole moment Q (Stone, IAEA, INDC(NDS)-0833, 2021).", "The gradient at Ni is less sure than the known error says. In our repeats of gradients over 0.3 × 10²¹ V/m² that passed our other checks, our DFT code's and VASP's sizes differed by over a quarter at 17 of 48 sites of Ni and 12 of 44 of Ir, against 4% of all others."], "caution": "Some of these results are doubtful; see the notes after them.", "values": {"sites": {"Sr": {"Vzz_1e21_V_per_m2": 0.68, "asymmetry": 0.47, "isotope": "87Sr", "quadrupole_coupling_size_MHz": 5.0, "highest_NQR_line_MHz": 0.818}, "Ni": {"Vzz_1e21_V_per_m2": 0.78, "asymmetry": 0.11, "isotope": "61Ni", "quadrupole_coupling_size_MHz": 3.04, "highest_NQR_line_MHz": 1.52}, "Cu": {"Vzz_1e21_V_per_m2": 2.71, "asymmetry": 0.14, "Vzz_axis": "along b", "isotope": "63Cu", "quadrupole_coupling_size_MHz": 14.4, "highest_NQR_line_MHz": 7.24}, "Ga": {"Vzz_1e21_V_per_m2": 3.56, "asymmetry": 0.15, "isotope": "69Ga", "quadrupole_coupling_size_MHz": 14.7, "highest_NQR_line_MHz": 7.39}}}, "structure": {"cell": {"a": 6.203, "b": 14.538, "c": 6.192}, "sites": [["Sr", "8j", 0.2471, 0.3433, 0], ["Ni", "4a", 0, 0, 0.25], ["Cu", "4b", 0.5, 0, 0.25], ["Ga", "8j", 0.2389, 0.0779, 0]], "relaxed_in": "r²SCAN", "starting_structure": "a calculated one from the Alexandria database"}, "ground_state": {"method": "r²SCAN", "program": "our DFT code", "energy_above_hull_meV_per_atom": 53, "magnetic_order": "none"}, "notes_on_the_results": {"notes": ["At Cu, a coarser mesh of k-points changes the gradient by 5%.", "By Löwdin's projections, Cu's d orbitals hold 9.71 electrons, and dxy + dx²−y² − (dxz + dyz)/2 − dz² is −0.02, with z along the axis of Vzz. These counts move charge from anions to cations, so they compare only between sites with like neighbours, and to about 0.03 electron. A positive imbalance makes Vzz more positive, but uneven p orbitals, which aren't counted, often outweigh it.", "At Sr, Ni and Ga, a coarser mesh of k-points may change the gradient by up to a quarter, or by 0.04 × 10²¹ V/m² where it is small."]}, "run_times": {"this_property": ["Our DFT code, r²SCAN single point with electric field gradients, 2 runs (12 atoms): 19 s (320 k-points) and 40 s (864 k-points) on 16 vCPUs (AMD EPYC).", "Our DFT code, r²SCAN single point (12 atoms, 320 k-points): 2.2 min on 16 vCPUs (AMD EPYC).", "Together these used 51 vCPU-minutes."]}}